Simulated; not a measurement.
{"step": "Si• + HF → Si–F + H", "site": "a dangling bond on Si, backed by three Si (a centre of the Pb family)", "place": "0.7 Å into the Si from interface 2, Si(110) under SiO₂", "stack": "SiO₂ on Si(110)", "series": ["a molecule that passivates one dangling bond and frees an H atom (at H124, a dangling bond on Si, backed by three Si (a centre of the Pb family)) in a stack of SiO₂ on Si(110), by the molecule", "the step X• + HF → X–F + H (X is the site's own atom), at the dangling bonds in a stack of SiO₂ on Si(110)", "X• + HF → X–F + H (X is the site's own atom), at the dangling bond that H124 leaves in a stack of SiO₂ on Si(110), and in stacks of the same bonding, by the channel's share of Ge"], "model": "The clean cell has 231 atoms and is 10.9 × 11.5 Å in the plane. It repeats 19 Å of Si and 12 Å of amorphous SiO₂, with no vacuum. In the plane the Si has r²SCAN's lattice constant (a = 5.444 Å). The film is one small, fully bonded network of about 2.3 g/cm³, which stands in for the glass. The channel's atoms with one, two and three bonds to O number 10, 1 and 0 at interface 1, and 10, 0 and 0 at interface 2. The cell is one of 48 networks that were annealed by switching bonds under a model of springs, with six H atoms on chosen sorts of site. The learned potential PET-MAD relaxed the lowest, and r²SCAN chose among eight for a low energy, a clean gap, a small field in the channel and a usual density. The cell was aged until 47 anneals and pushes with PET-MAD proposed nothing that r²SCAN put 0.01 eV lower. r²SCAN then relaxed its atoms and its period. A real interface has many local structures, and this is only one.", "method": "Plane-wave PAW DFT in our DFT code, with waves that fade out about a cutoff of 510 eV and end at 561, the one k-point (¼, ¼, ¼) and 0.01 eV of Gaussian smearing. A model of springs sketched routes for this step, with its possible partners and the sides from which they meet. A learned potential followed those, and proposed 3 routes. The meta-GGA r²SCAN took a single point at each one's top, and relaxed the ends of each, with all atoms free in a fixed lattice. It ran a climbing-image nudged elastic band of five inner images on 1 of them. The screened hybrid HSE06 then relaxed that route's ends and band again. The values in the double range-separated hybrid HISS and the long-range corrected hybrid LC-ωPBE are single points on HSE06's structures. The values in r²SCAN+rVV10 and the GGA RPBE are single points on r²SCAN's structures. The periodic images of each stage's fitted dipole are removed by this study's own model of layered dielectrics. Every functional's start, top and end were solved with a search for lower electronic states. This is one step at one site of one model, and another mechanism can be lower. The energies have no vibrations, tunnelling or temperature.", "known_errors": "Against 10 measured activation energies of H₂'s reaction with dangling bonds and of the H's loss, with zero-point terms, HSE06 was 0.35 eV off on average (16% of their size). That missed our marks, but beat predicting no change between like cases. The others' mean misses were: HISS 0.36 eV (17%), r²SCAN 0.39 eV (18%). At the Si and Ge of a channel, its barriers counted from H₂ in the gas were on average 0.33 eV too low (21%), and its energies to free an H atom 0.48 eV too high (18%). Some of the measured barriers count from H₂ dissolved in the oxide, which could move that first error by 0.1 eV (6%) either way. Those are all in Si, SiGe, SiC or SiO₂, and no other material's, passivant's or step's energy was checked. In 162 cases drawn at random, a wider search from another seed found a top over 0.1 eV lower in r²SCAN for 11, by up to 1.05 eV (65% of its barrier). In 124 cases, VASP's r²SCAN barrier on the same structures differed by 0.01 eV on average (0.9%). A site alone was relaxed once from the clean stack's structure, with no search for lower forms. ", "notes": ["In HSE06 and r²SCAN the H that is given off ends bonded to Si11, and not as a free atom.", "In HSE06 and r²SCAN the program warned that an end may lie above its minimum, which would make the barrier from it too low.", "In HSE06 the path passes a well of at least 0.46 eV, so it is more than one step, and only one of its tops was climbed.", "In HSE06 the path dips at least 0.46 eV under its start on that side of the top, so the barrier from that dip is higher.", "In r²SCAN the path passes a well of at least 0.41 eV, so it is more than one step, and only one of its tops was climbed.", "In r²SCAN the path dips at least 0.41 eV under its start on that side of the top, so the barrier from that dip is higher."], "conventions": "The reaction energy is the end's less the start's. Each is this route's own local minimum, with the reactants or the products side by side, and their lowest form can lie well under it. Atoms keep their numbers in the clean stack, but for added ones and the site's own H, which follow those, and z runs across the layers. Each near atom is given in one periodic image, so a bond may cross the cell's edge. An IAO charge is an atom's charge in our DFT code's intrinsic atomic orbitals.", "bonds_in_HSE06": {"broken": ["F232–H233"], "formed": ["Si8–F232", "Si11–H233"]}, "barrier_eV": {"HSE06": 0.78, "HISS": 0.89, "LC-ωPBE": 0.86, "r²SCAN": 0.68, "r²SCAN+rVV10": 0.68, "RPBE": 0.6}, "reverse_barrier_eV": {"HSE06": 1.01, "HISS": 1.13, "LC-ωPBE": 1.14, "r²SCAN": 1.04, "r²SCAN+rVV10": 1.03, "RPBE": 0.93}, "reaction_energy_eV": {"HSE06": -0.23, "HISS": -0.24, "LC-ωPBE": -0.28, "r²SCAN": -0.36, "r²SCAN+rVV10": -0.36, "RPBE": -0.33}, "eV over the neutral dangling bond alone and HF in the gas": {"start": {"HSE06": 0.45, "HISS": 0.43, "LC-ωPBE": 0.5, "r²SCAN": 0.27, "r²SCAN+rVV10": 0.11, "RPBE": 0.88}, "top": {"HSE06": 1.23, "HISS": 1.32, "LC-ωPBE": 1.36, "r²SCAN": 0.95, "r²SCAN+rVV10": 0.79, "RPBE": 1.48}, "end": {"HSE06": 0.21, "HISS": 0.19, "LC-ωPBE": 0.22, "r²SCAN": -0.09, "r²SCAN+rVV10": -0.24, "RPBE": 0.55}}, "eV over the neutral passivated site alone and a free H atom": {"start": {"HSE06": -0.16, "HISS": -0.06, "LC-ωPBE": 0.04, "r²SCAN": -0.22, "r²SCAN+rVV10": -0.29, "RPBE": -0.03}, "top": {"HSE06": 0.62, "HISS": 0.83, "LC-ωPBE": 0.9, "r²SCAN": 0.46, "r²SCAN+rVV10": 0.38, "RPBE": 0.57}, "end": {"HSE06": -0.39, "HISS": -0.3, "LC-ωPBE": -0.24, "r²SCAN": -0.58, "r²SCAN+rVV10": -0.65, "RPBE": -0.37}}, "reaction_energy_between_the_separated_parts_eV": {"HSE06": 0.6, "HISS": 0.49, "LC-ωPBE": 0.46, "r²SCAN": 0.49, "r²SCAN+rVV10": 0.4, "RPBE": 0.92}, "agreement_of_the_functionals": {"spread_of_the_barrier": "0.29 eV, or 37% of HSE06's barrier", "all_give_the_reaction_energy_one_sign": true}, "paths": {"HSE06": {"distance_along_it_angstrom": [0.0, 0.77, 1.24, 2.84, 3.86, 4.95, 6.13], "uncorrected_energy_eV": [0.0, 0.0, -0.46, 0.78, -0.08, -0.15, -0.23], "lengths_angstrom": {"Si8–F232": [2.45, 1.99, 1.66, 1.61, 1.6, 1.6, 1.6], "Si11–H233": [3.82, 3.75, 3.51, 2.13, 1.56, 1.6, 1.57], "F232–H233": [0.95, 1.03, 1.49, 2.84, 3.12, 3.79, 4.67]}}, "r²SCAN": {"distance_along_it_angstrom": [0.0, 1.03, 1.84, 2.99, 4.01, 5.08, 6.24], "uncorrected_energy_eV": [0.0, -0.05, -0.41, 0.68, -0.21, -0.29, -0.36], "lengths_angstrom": {"Si8–F232": [2.56, 1.87, 1.64, 1.61, 1.61, 1.61, 1.61], "Si11–H233": [3.85, 3.69, 3.24, 2.18, 1.57, 1.61, 1.57], "F232–H233": [0.95, 1.15, 1.81, 2.8, 3.15, 3.77, 4.63]}}}, "hydrogen's_vibrations_in_r²SCAN": {"moving_atoms_with_all_others_held": ["H233"], "harmonic_modes_per_cm": {"start": [641, 790, 3354], "top": ["1306i", 586, 810], "end": [442, 1039, 1639]}, "zero_point_energy_to_add_eV": {"barrier": {"H": -0.21, "D": -0.149}, "reverse_barrier": {"H": -0.107, "D": -0.076}, "reaction_energy": {"H": -0.103, "D": -0.073}}}, "rates": {"about": "Estimates as (kT/h) exp(−barrier/kT), with any zero-point term above, and with no entropy or tunnelling. They are for atoms that already lie as at that end, so the supply of a reactant isn't in them. A barrier under 0.15 eV has none, nor has a path with no top between its ends, or an end that is held or that lies over a dip. The isotope ratio is from the harmonic partition functions of the modes above. An error of 0.1 eV is a factor of 18 at 125 °C, and of 6 at 400 °C.", "reverse at 125 °C": {"log10_per_second": {"HSE06": 1.5, "HISS": 0.0, "LC-ωPBE": -0.2, "r²SCAN": 1.1, "r²SCAN+rVV10": 1.2, "RPBE": 2.5}, "spread_in_decades": 2.7, "rate_over_that_with_D_for_every_moving_H": 2.5}, "reverse at 400 °C": {"log10_per_second": {"HSE06": 6.4, "HISS": 5.5, "LC-ωPBE": 5.4, "r²SCAN": 6.2, "r²SCAN+rVV10": 6.2, "RPBE": 7.0}, "spread_in_decades": 1.6, "rate_over_that_with_D_for_every_moving_H": 1.8}}, "electrons_in_HSE06": {"gap of Si, eV": 1.13, "start": {"iao_charges": {"F232": -0.48, "H233": 0.45, "Si8": -0.07}, "hirshfeld_spins": {"Si8": 0.43}, "localised orbitals over the valence edge of Si": [{"eV": 0.7, "spin": "up", "filling": 1.0, "largest_shares": {"Si8": 0.37, "F232": 0.06}}]}, "top": {"iao_charges": {"F232": -0.54, "H233": 0.2, "Si8": 0.54}, "hirshfeld_spins": {"H233": 0.21, "Si11": 0.14, "Si6": 0.11, "O219": 0.11}, "localised orbitals over the valence edge of Si": [{"eV": 0.84, "spin": "up", "filling": 1.0, "largest_shares": {"H233": 0.26, "Si6": 0.1, "O219": 0.08, "Si11": 0.08}}]}, "end": {"iao_charges": {"F232": -0.53, "H233": -0.11, "Si8": 0.55}, "hirshfeld_spins": {"Si12": 0.27, "Si11": 0.17, "Si20": 0.1, "H233": 0.1}, "localised orbitals over the valence edge of Si": [{"eV": 0.24, "spin": "up", "filling": 1.0, "largest_shares": {"Si12": 0.23, "H233": 0.13, "Si20": 0.11, "Si11": 0.1}}]}}, "ends_in_HSE06": {"start": [{"atom": "F232", "bonds_angstrom": {"H233": 0.951}}, {"atom": "H233", "bonds_angstrom": {"F232": 0.951}}, {"atom": "Si8", "bonds_angstrom": {"Si19": 2.298, "Si4": 2.305, "Si9": 2.313}, "bond_angles_degrees": [112.6, 115.2, 121.7]}], "end": [{"atom": "F232", "bonds_angstrom": {"Si8": 1.602}}, {"atom": "H233", "bonds_angstrom": {"Si11": 1.569}}, {"atom": "Si8", "bonds_angstrom": {"F232": 1.602, "Si4": 2.339, "Si9": 2.351, "Si19": 2.36}, "bond_angles_degrees": [103.9, 108.2, 108.4, 108.9, 109.2, 117.9]}]}, "near_atoms_in_HSE06_angstrom": {"start": {"H233": [-1.77, -0.08, -0.24], "O219": [-0.78, 1.11, 0.09], "Si6": [0.21, 1.24, 1.47], "Si11": [1.63, -0.62, 1.41], "O200": [-0.78, -2.45, 0.16], "O188": [2.52, -0.46, 0.04], "Si135": [-1.46, 2.35, -0.75], "F232": [-2.59, -0.5, -0.48], "Si12": [0.25, -2.52, 1.45], "Si143": [2.67, -0.52, -1.56], "O196": [-2.42, 1.81, -1.9], "O208": [-0.94, -1.21, -3.31], "O173": [-2.3, 3.24, 0.29], "Si144": [-1.53, -3.5, -0.82], "O169": [-2.48, -2.73, -1.88], "Si8": [-3.88, -0.7, 1.6], "Si19": [-2.41, -0.67, 3.37], "O199": [3.4, -1.92, -1.92], "Si22": [3.12, -0.65, 3.22], "Si147": [-2.2, -2.19, -3.38], "O198": [2.03, -4.33, -0.33], "Si10": [1.55, -4.45, 1.27], "Si4": [-4.91, 1.33, 1.28], "O192": [-5.16, -0.78, -1.53], "Si152": [5.2, 0.74, -1.67], "O216": [5.34, 1.49, -0.24], "Si9": [-5.0, -2.7, 1.29], "O184": [5.1, -2.89, -0.15], "Si17": [4.45, -2.61, 3.16]}, "top, those over 0.1 Å from the start": {"H233": [0.0, 0.0, 0.0], "O219": [-0.68, 1.07, 0.16], "Si6": [0.27, 1.31, 1.61], "Si11": [1.57, -0.59, 1.31], "O188": [2.63, -0.46, 0.03], "Si135": [-1.46, 2.24, -0.74], "F232": [-2.77, -0.59, 0.1], "O196": [-2.46, 1.67, -1.85], "O173": [-2.28, 3.14, 0.31], "O169": [-2.46, -2.61, -1.85], "Si8": [-3.75, -0.68, 1.37]}, "end, those over 0.1 Å from the start": {"H233": [1.69, -1.98, 0.53], "Si6": [0.21, 1.14, 1.44], "Si11": [1.78, -0.6, 1.27], "O200": [-0.75, -2.46, 0.25], "O188": [2.64, 0.03, -0.01], "Si135": [-1.44, 2.24, -0.75], "F232": [-2.77, -0.64, 0.11], "Si12": [0.23, -2.59, 1.57], "Si143": [2.69, -0.33, -1.59], "O196": [-2.45, 1.7, -1.88], "O169": [-2.43, -2.58, -1.81], "Si8": [-3.76, -0.68, 1.37], "O199": [3.33, -1.81, -1.8]}}, "run_times": ["r²SCAN relaxation in our DFT code (231 atoms): 48 s on 16 vCPUs (AMD EPYC).", "r²SCAN single point with a search for lower states in our DFT code, 6 runs (230 to 232 atoms): 91 to 300 s each on 16 vCPUs (AMD EPYC, Intel Xeon).", "sketches of the reaction's routes from a model of springs: 7 s on 2 vCPUs (Intel Xeon).", "searches for saddles and their ends with a learned potential, and not DFT (232 atoms): 29 s on one shared H100.", "r²SCAN single point in our DFT code, 3 runs (232 atoms): 63 to 90 s each on 16 vCPUs (AMD EPYC, Intel Xeon).", "r²SCAN relaxation of a reaction's end in our DFT code, 10 runs (230 to 232 atoms): 69 to 391 s each on 16 vCPUs (AMD EPYC, AMD EPYC 9755, Intel Xeon, Intel Xeon Platinum 8488C).", "r²SCAN elastic band in our DFT code (232 atoms): 5,692 s on 16 vCPUs (Intel Xeon).", "HSE06 relaxation in our DFT code (231 atoms): 241 s on 16 vCPUs (AMD EPYC).", "HSE06 single point with a search for lower states in our DFT code, 5 runs (231 to 232 atoms): 30 to 36 s each on one H100.", "HSE06 relaxation of a reaction's end in our DFT code, 2 runs (232 atoms): 800 to 870 s each on 16 vCPUs (AMD EPYC, Intel Xeon).", "HSE06 elastic band in our DFT code (232 atoms): 7,168 s on 32 vCPUs (AMD EPYC).", "HSE06 relaxation of a reaction's end in our DFT code (230 atoms): 16 s on one H200.", "HSE06 single point with a search for lower states in our DFT code (230 atoms): 26 s on one H200.", "HSE06 relaxation of a reaction's end in our DFT code (231 atoms): 14 s on one H100.", "HISS single point with a search for lower states in our DFT code, 5 runs (231 to 232 atoms): 45 to 59 s each on one H100.", "HISS single point with a search for lower states in our DFT code (230 atoms): 41 s on one H200.", "RPBE single point with a search for lower states in our DFT code, 6 runs (230 to 232 atoms): 56 to 334 s each on 16 vCPUs (AMD EPYC, AMD EPYC 9755, Intel Xeon).", "r²SCAN+rVV10 single point with a search for lower states in our DFT code, 6 runs (230 to 232 atoms): 77 to 375 s each on 16 vCPUs (AMD EPYC, AMD EPYC 9755, Intel Xeon).", "LC-ωPBE single point with a search for lower states in our DFT code, 5 runs (231 to 232 atoms): 64 to 75 s each on one H100.", "LC-ωPBE single point with a search for lower states in our DFT code (230 atoms): 63 s on one H200.", "r²SCAN displacements of hydrogen in our DFT code, 3 runs (232 atoms): 284 to 858 s each on 16 vCPUs (AMD EPYC, Intel Xeon)."]}